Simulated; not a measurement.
{"formula": "LiBa2AlS4", "space_group": "P2_1/m", "property": "spin–orbit splittings at the band edges", "method": {"name": "r²SCAN with spin–orbit coupling", "program": "dft", "known_error": "In our tests on 11 semiconductors with no atom heavier than tellurium, r²SCAN's split-off energies were typically 5% under the measured ones (in Carrier and Wei, arXiv:cond-mat/0403409), while its gaps are usually too narrow, and its spin splittings have had only one test against measurement (Sakano et al., arXiv:1205.3005)."}, "notes": ["The bands, and so the gap, were made self-consistent with spin–orbit coupling, with no atom moved.", "The crystal has an inversion, which with time reversal keeps every level twofold, so no band's spins are split.", "Coordinates of k are in the reciprocal axes of the conventional cell.", "The remaining notes are on the crystal's structure and ground state.", "The gap in r²SCAN+rVV10 is typically 20 to 30% too narrow, by our tests."], "structure": {"cell": {"a": 7.207, "b": 6.938, "c": 8.212, "beta": 106.55}, "sites": [["Li", "2e", 0.2179, 0.25, 0.3054], ["Ba", "2e", 0.741, 0.25, 0.4355], ["Ba", "2e", 0.7604, 0.25, 0.9406], ["Al", "2e", 0.2203, 0.25, 0.8028], ["S", "2e", 0.3911, 0.25, 0.0807], ["S", "2e", 0.3998, 0.25, 0.6157], ["S", "4f", 0.0128, 0.0027, 0.7465]], "relaxed_in": "r²SCAN+rVV10", "starting_structure": "a calculated one from the Open Quantum Materials Database"}, "values": {"r²SCAN_gap_without_the_coupling_eV": 2.64, "r²SCAN_gap_with_the_coupling_eV": 2.63, "valence_top_at": "Γ", "conduction_bottom_at": "zone-boundary point k = (0.5, 0, 0)", "valence_spin_splitting_meV": 0, "valence_spin_splitting_coefficient_α_eV_Å": 0, "conduction_spin_splitting_meV": 0, "conduction_spin_splitting_coefficient_α_eV_Å": 0}, "ground_state": {"method": "r²SCAN+rVV10", "program": "dft", "energy_above_hull_meV_per_atom": 0, "magnetic_order": "none"}, "notes_on_the_results": {"notes": ["Without the coupling, neither edge is a threefold level that lies clear of the other bands, so no split-off energy is given."]}, "run_times": {"this_property": ["r²SCAN single point (16 atoms, 24 k-points): 8 s on 4 vCPUs (AMD EPYC).", "r²SCAN single point (16 atoms, 96 k-points): 6 s on 16 vCPUs (AMD EPYC).", "r²SCAN single point with band energies, 2 runs (16 atoms, 24 k-points): 7 s (bands at 31 k-points) and 11 s (bands at 85 k-points) on 16 vCPUs (AMD EPYC).", "r²SCAN single point with band energies (16 atoms, 24 k-points, bands at 10 k-points): 12 s on 4 vCPUs (AMD EPYC).", "r²SCAN+SOC single point with band energies (16 atoms, 24 k-points, with a search for the band edges over many further k-points): 21 s on 16 vCPUs (AMD EPYC).", "Together these used 13 vCPU-minutes."]}}